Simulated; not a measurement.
{"formula": "AgSeO3", "space_group": "P2_1/m", "property": "electric field gradients and quadrupole couplings", "method": {"name": "r²SCAN+rVV10", "program": "dft", "known_error": "In our tests on 74 crystals, none a known magnet or with a U, 83 quadrupole couplings lay typically 10% from the measured ones, but small ones can be far off, and in four salts with nearly degenerate d orbitals Fe's Mössbauer splittings were mostly 1.6 to 3 times too large."}, "notes": ["The gradients are for atoms at rest. Vzz is the tensor's principal value of largest size. A coupling is the size of eQVzz/h, for the isotope's tabulated quadrupole moment Q (Stone, IAEA, INDC(NDS)-0833, 2021). A site's number counts its element's sites in the structure's order.", "The gradients are those of the magnetic state, whose order, uneven filling of the orbitals or slight distortion can give a site a gradient or an asymmetry that the structure's symmetry forbids. Where it makes a site's atoms differ, the largest is given. An NQR line leaves out the hyperfine field of that order, which would split it.", "The remaining notes are on the crystal's structure and ground state.", "Without a U, r²SCAN+rVV10 can turn an insulating oxide or halide with moments into a metal.", "r²SCAN+rVV10 can give a metal moments that are too large, or that the real one lacks, and can choose the wrong order."], "caution": "Some of these results are doubtful; see the notes after them.", "values": {"sites": {"Ag": {"Vzz_1e21_V_per_m2": -3.77, "asymmetry": 0.38}, "Se": {"Vzz_1e21_V_per_m2": -20.1, "asymmetry": 0.04}, "O1": {"Vzz_1e21_V_per_m2": 16.5, "asymmetry": 0.31, "Vzz_axis": "at 16° to its shortest bond (to Se)", "isotope": "17O", "quadrupole_coupling_size_MHz": 10.2, "highest_NQR_line_MHz": 3.02}, "O2": {"Vzz_1e21_V_per_m2": 13.7, "asymmetry": 0.57, "Vzz_axis": "towards a neighbouring Se", "isotope": "17O", "quadrupole_coupling_size_MHz": 8.48, "highest_NQR_line_MHz": 2.41}}}, "structure": {"cell": {"a": 3.738, "b": 5.32, "c": 7.098, "beta": 95.05}, "sites": [["Ag", "2e", 0.2283, 0.25, 0.3438], ["Se", "2e", 0.3021, 0.25, 0.8269], ["O", "2e", 0.7315, 0.25, 0.9251], ["O", "4f", 0.2776, 0.003, 0.6736]], "relaxed_in": "r²SCAN+rVV10", "starting_structure": "a calculated one from the Alexandria database"}, "ground_state": {"method": "r²SCAN+rVV10", "program": "dft", "energy_above_hull_meV_per_atom": 125, "magnetic_order": "ferromagnetic", "kind_of_order_is_decided_in_this_method": false}, "notes_on_the_results": {"notes": ["By Löwdin's projections, O1's p orbital along the axis of Vzz holds 1.33 electrons, and the two across it 1.78 each on average; O2's p orbital along the axis of Vzz holds 1.40 electrons, and the two across it 1.78 each on average. These counts move charge from anions to cations, so they compare only between sites with like neighbours, and to about 0.03 electron. In our tests such counts followed large changes of a gradient, but not always those of about 10%.", "At Ag and Se, a coarser mesh of k-points may change the gradient by up to a quarter, or by 0.04 × 10²¹ V/m² where it is small.", "The remaining notes are on the crystal's structure and ground state.", "Another structure of this formula, one built by analogy in space group Pnma, lies 105 meV per atom below the crystal.", "The magnetic order is undecided, since the lowest states are too close to rank with confidence."]}, "run_times": {"this_property": ["r²SCAN+rVV10 single point with electric field gradients, 2 runs (10 atoms, spin-polarised): 90 s (1,360 k-points) and 97 s (2,860 k-points) on 16 vCPUs.", "r²SCAN+rVV10 single point (10 atoms, 672 k-points, spin-polarised): 53 s on 16 vCPUs (Intel Xeon).", "Together these used 64 vCPU-minutes."]}}